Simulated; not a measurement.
{"material": "amorphous SiO₂/largely crystalline HfO₂ with an oxide layer of 50% Ce and 50% Zr", "family": "dipole layers between amorphous silica and largely crystalline hafnia", "design": {"dopant": "Ce", "codopant": "Zr", "share": 50}, "added_cations_1e14_per_cm2": {"Ce": 3.63, "Zr": 3.63}, "method": "Learned potentials made this structure. NEP89 quenched the two films, and PET-MAD relaxed them, and then, with every mass set to 25 u, melted the middle of the stack at 5000 K, held it at 3200 K for 4.5 ps, cooled it to 1400 K in 9 ps and then to 100 K, and relaxed it. r²SCAN at 500 eV (PAW, Γ point, dipole correction) then relaxed it for up to 12 steps, towards 0.12 eV/Å. Atoms tagged 0 stayed where the potentials put them, and those tagged 2 moved as one body. The undoped stacks' and crystalline oxides' values were calculated beforehand in the DFT code, with the same PAW files. A threshold shift is the vacuum step of a blank, which is the same stack with a layer of HfO₂, less this stack's.", "check_against_measurements": "This method missed its check: for six elements, differences between mean shifts were 0.32 V off, where 0.25 was allowed and predicting no change gives 0.44. That supports a large change's direction, and not its size. The other quantities are unchecked. No measured shift was compared for Ce. No measured shift was compared for Zr.", "limits": "There is no silicon channel, gate metal or fixed charge, and the layer was put at the interface by hand. The potentials have no explicit long-range electrostatics. PET-MAD's energies favour large dipoles more than r²SCAN's do, so it probably exaggerates differences between layers. The slab's free faces can set its gap. The melt's height is fixed by an assumed volume for each oxide, which the added thickness mostly repeats.", "note": "This is one small glass. Its step scatters from glass to glass by 0.6 to 1.2 V, depending on the layer, so only the mean of many is a prediction. A state's shares are as the DFT code divides it among the atoms, and another division would give other shares.", "zero_of_the_shifts": "The blank only adds HfO₂ to HfO₂, which should shift nothing, yet its vacuum step lies 0.26 ± 0.05 V from that of the stack with no layer, for an unknown cause. So the zero of these shifts is unsure by about that much, and those from the blank were mostly more negative than the measured ones.", "threshold_shift_of_all_cells_V": {"mean": -0.404, "standard_error": 0.06, "cells": 124, "mean_from_the_stack_with_no_layer": -0.144}, "r2SCAN": {"vacuum_step_hafnia_less_silica_eV": -1.253, "slab_gap_eV": 1.474, "highest_filled_state_shares": {"O": 0.95, "Si": 0.0, "Hf": 0.04, "Zr": 0.0, "Ce": 0.0}, "lowest_empty_state_shares": {"O": 0.04, "Si": 0.0, "Hf": 0.0, "Zr": 0.0, "Ce": 0.96}, "threshold_shift_V": -0.366, "largest_force_left_eV_per_angstrom": 0.497, "dopants": {"Ce": {"effective_coordination_number": 5.29, "oxygen_bond_angstrom": 2.248, "share_of_its_oxygens_on_Si": 0.4, "share_of_its_oxygens_on_Hf": 0.45}, "Zr": {"effective_coordination_number": 4.86, "oxygen_bond_angstrom": 2.041, "share_of_its_oxygens_on_Si": 0.37, "share_of_its_oxygens_on_Hf": 0.47}}, "Si_O_Si_bridges": 42, "oxygens_on_one_Si": 12, "O_O_bonds": 0}, "structure_from_the_learned_potentials": {"cell_angstrom": [10.5, 10.5, 30.0], "elements": "O O O O O O Si Si O Si Si O Si Si O O O Si O O O O O Si O Si O O O O O O Si O O Si Si Si O Si O O O O Si O O O Si O O Si Si Si O Si O O O Si O Si O O O Si O O O Si O O O Hf O Hf O O Hf O O O O O Hf Hf O O O O O O Hf O Hf O O O O Hf O O O O O O Hf Hf Hf Hf O O Hf O O O Hf Hf O O O Hf O O O Hf Hf Hf O Hf O O O Hf Hf O O Hf O O O O O Hf O O O O Zr O O O Zr O O O Ce O O O Ce O O Zr Ce Ce O Zr", "tags": "010010110101110000001111100001100101110110010101000011100010001111111111211221122212122212112112111122211112121122222122212122222121121112112111111111111111111111111111", "positions_angstrom": [[6.141, 8.973, 7.69], [10.403, 3.394, 12.505], [9.391, 1.949, 9.45], [10.166, 5.298, 6.644], [0.782, 7.819, 10.341], [6.963, 2.756, 8.803], [8.341, 3.212, 9.588], [0.349, 8.932, 14.265], [1.742, 6.793, 5.872], [4.547, 8.648, 10.794], [8.683, 5.002, 7.25], [8.41, 2.025, 13.401], [8.797, 3.431, 12.655], [1.704, 7.343, 16.707], [5.403, 3.307, 6.845], [3.148, 7.397, 8.049], [1.824, 9.548, 8.373], [3.17, 6.574, 6.644], [3.683, 3.306, 8.823], [4.172, 9.455, 9.44], [6.15, 8.694, 11.132], [6.279, 1.469, 11.942], [8.718, 7.616, 11.175], [3.295, 3.489, 10.403], [4.22, 7.065, 10.573], [0.199, 6.823, 6.395], [8.494, 9.266, 6.966], [4.538, 7.1, 5.916], [6.724, 8.22, 5.395], [3.44, 2.149, 11.287], [4.084, 0.337, 13.954], [7.877, 6.436, 7.029], [0.592, 8.653, 8.96], [1.812, 4.087, 10.666], [10.077, 9.801, 9.444], [9.018, 0.403, 9.928], [10.29, 7.324, 11.542], [4.274, 7.684, 15.539], [7.638, 0.006, 9.204], [7.162, 7.493, 11.658], [3.419, 8.179, 14.253], [3.407, 5.007, 6.896], [8.854, 4.558, 8.824], [0.103, 5.762, 11.721], [5.357, 8.448, 6.333], [8.121, 4.552, 13.61], [4.016, 9.436, 6.675], [3.437, 10.484, 17.202], [8.147, 7.855, 6.184], [7.968, 3.675, 6.565], [6.979, 1.038, 6.857], [7.304, 10.127, 7.678], [3.15, 9.568, 13.476], [5.164, 5.766, 10.311], [8.676, 0.283, 11.515], [4.506, 4.257, 7.812], [0.11, 7.644, 7.796], [5.345, 5.358, 8.725], [7.069, 7.492, 13.264], [3.329, 9.028, 8.124], [9.567, 7.525, 5.416], [6.842, 2.643, 7.193], [8.131, 3.507, 11.16], [7.03, 10.348, 13.759], [3.589, 9.305, 11.933], [7.611, 0.833, 12.628], [4.455, 4.488, 11.023], [0.854, 8.146, 15.587], [6.589, 6.108, 10.99], [1.034, 4.482, 12.063], [0.115, 8.005, 12.964], [1.584, 9.936, 13.799], [10.44, 3.587, 24.603], [3.687, 9.364, 19.003], [1.736, 10.278, 19.112], [10.438, 10.278, 23.078], [5.189, 9.159, 22.79], [3.214, 7.745, 20.181], [5.147, 6.688, 20.433], [5.188, 6.437, 22.591], [5.189, 3.908, 22.781], [6.936, 3.588, 24.6], [3.428, 2.511, 20.661], [8.688, 9.163, 22.785], [5.256, 1.433, 20.465], [6.938, 5.026, 23.071], [10.441, 6.394, 24.543], [10.436, 1.144, 24.555], [8.751, 5.148, 19.166], [1.688, 9.158, 22.786], [10.42, 5.356, 21.048], [3.428, 5.314, 20.924], [1.688, 7.685, 24.175], [10.429, 0.028, 20.906], [3.518, 3.97, 19.137], [8.689, 3.912, 22.789], [10.484, 7.822, 20.526], [0.07, 10.311, 17.172], [7.017, 7.808, 20.683], [7.006, 9.225, 19.222], [5.196, 1.186, 22.594], [8.688, 6.44, 22.588], [3.435, 8.834, 24.605], [7.011, 2.574, 20.731], [5.331, 8.094, 18.866], [1.898, 2.416, 18.623], [6.881, 4.016, 19.2], [1.688, 2.438, 24.18], [8.756, 6.621, 20.562], [5.188, 7.687, 24.178], [10.481, 2.416, 16.908], [6.785, 1.954, 16.174], [10.441, 5.024, 23.072], [3.439, 6.391, 24.547], [1.693, 6.435, 22.589], [10.437, 8.835, 24.602], [3.438, 10.272, 23.077], [10.435, 9.274, 19.079], [6.938, 6.394, 24.546], [6.939, 8.836, 24.604], [8.69, 1.192, 22.594], [1.706, 1.351, 20.478], [1.69, 3.905, 22.785], [6.909, 5.288, 20.913], [3.44, 3.585, 24.602], [3.439, 5.024, 23.072], [8.688, 7.69, 24.173], [5.19, 2.44, 24.176], [3.441, 1.143, 24.546], [8.73, 1.464, 20.469], [1.684, 1.185, 22.597], [6.949, 0.006, 20.896], [7.349, 9.886, 16.82], [6.939, 10.278, 23.079], [10.478, 3.712, 18.51], [8.518, 2.626, 18.65], [5.176, 5.28, 19.049], [8.689, 2.44, 24.18], [3.627, 10.464, 20.805], [10.496, 2.531, 20.354], [6.943, 1.145, 24.554], [1.628, 4.937, 19.062], [5.269, 2.748, 18.899], [1.593, 6.436, 20.423], [3.681, 3.982, 17.133], [8.645, 7.864, 18.652], [2.495, 2.062, 15.524], [7.166, 4.783, 17.138], [7.497, 8.715, 14.857], [5.42, 0.102, 18.836], [2.102, 4.593, 13.258], [5.495, 8.735, 15.653], [4.627, 1.959, 12.83], [3.278, 7.888, 16.865], [1.89, 5.877, 16.126], [4.741, 6.152, 15.3], [5.304, 0.598, 16.286], [7.881, 6.865, 15.641], [9.414, 9.562, 14.69], [4.996, 3.408, 14.144], [6.571, 4.906, 15.0], [1.042, 7.639, 18.174], [10.148, 5.02, 17.01], [1.696, 1.139, 17.028], [2.922, 4.245, 15.271], [8.77, 1.063, 16.778], [8.718, 0.001, 19.008], [8.685, 6.172, 17.315]]}, "structure_after_r2SCAN": {"cell_angstrom": [10.5, 10.5, 30.0], "elements": "O O O O O O Si Si O Si Si O Si Si O O O Si O O O O O Si O Si O O O O O O Si O O Si Si Si O Si O O O O Si O O O Si O O Si Si Si O Si O O O Si O Si O O O Si O O O Si O O O Hf O Hf O O Hf O O O O O Hf Hf O O O O O O Hf O Hf O O O O Hf O O O O O O Hf Hf Hf Hf O O Hf O O O Hf Hf O O O Hf O O O Hf Hf Hf O Hf O O O Hf Hf O O Hf O O O O O Hf O O O O Zr O O O Zr O O O Ce O O O Ce O O Zr Ce Ce O Zr", "tags": "010010110101110000001111100001100101110110010101000011100010001111111111211221122212122212112112111122211112121122222122212122222121121112112111111111111111111111111111", "positions_angstrom": [[6.141, 8.973, 7.69], [10.462, 3.253, 12.346], [9.391, 1.949, 9.45], [10.166, 5.298, 6.644], [0.918, 7.813, 10.305], [6.963, 2.756, 8.803], [8.344, 3.208, 9.564], [0.829, 8.528, 14.282], [1.742, 6.793, 5.872], [4.722, 8.61, 10.694], [8.683, 5.002, 7.25], [8.37, 2.1, 13.319], [8.864, 3.449, 12.556], [2.457, 7.055, 16.531], [5.403, 3.307, 6.845], [3.148, 7.397, 8.049], [1.824, 9.548, 8.373], [3.17, 6.574, 6.644], [3.683, 3.306, 8.823], [4.172, 9.455, 9.44], [6.337, 8.632, 10.919], [6.235, 1.07, 12.071], [8.904, 7.576, 11.039], [3.403, 3.418, 10.422], [4.325, 7.045, 10.569], [0.199, 6.823, 6.395], [8.494, 9.266, 6.966], [4.538, 7.1, 5.916], [6.724, 8.22, 5.395], [3.53, 2.063, 11.292], [4.67, -0.216, 14.126], [7.877, 6.436, 7.029], [0.592, 8.653, 8.96], [1.907, 3.99, 10.635], [10.077, 9.801, 9.444], [9.025, 0.403, 9.921], [10.443, 7.22, 11.454], [5.011, 7.336, 15.37], [7.638, 0.006, 9.204], [7.337, 7.445, 11.483], [4.152, 7.622, 13.998], [3.407, 5.007, 6.896], [8.854, 4.558, 8.824], [0.126, 5.636, 11.554], [5.357, 8.448, 6.333], [8.357, 4.603, 13.56], [4.016, 9.436, 6.675], [4.299, 10.442, 16.892], [8.147, 7.855, 6.184], [7.968, 3.675, 6.565], [6.979, 1.038, 6.857], [7.304, 10.127, 7.678], [3.726, 9.11, 13.533], [5.237, 5.724, 10.312], [8.758, 0.27, 11.519], [4.506, 4.257, 7.812], [0.11, 7.644, 7.796], [5.345, 5.358, 8.725], [7.332, 7.54, 13.075], [3.329, 9.028, 8.124], [9.567, 7.525, 5.416], [6.842, 2.643, 7.193], [8.099, 3.509, 11.122], [7.535, 10.306, 13.97], [3.882, 9.286, 11.925], [7.706, 0.758, 12.667], [4.515, 4.469, 11.028], [1.239, 7.485, 15.504], [6.711, 6.057, 10.901], [1.073, 4.387, 11.965], [0.411, 7.79, 12.91], [2.19, 9.42, 14.035], [11.409, 3.313, 24.143], [4.584, 9.1, 18.62], [2.657, 9.892, 18.77], [11.407, 10.004, 22.618], [6.158, 8.885, 22.33], [4.162, 7.46, 19.77], [6.069, 6.396, 19.963], [6.157, 6.163, 22.131], [6.158, 3.634, 22.321], [7.906, 3.314, 24.14], [4.353, 2.232, 20.078], [9.657, 8.889, 22.325], [6.218, 1.167, 20.03], [7.907, 4.752, 22.611], [11.41, 6.12, 24.083], [11.405, 0.87, 24.094], [9.806, 4.893, 18.677], [2.656, 8.884, 22.326], [11.388, 5.065, 20.58], [4.393, 5.024, 20.445], [2.657, 7.411, 23.715], [11.35, -0.225, 20.477], [4.496, 3.656, 18.567], [9.658, 3.639, 22.329], [11.382, 7.578, 20.238], [1.073, 10.003, 16.758], [7.956, 7.507, 20.214], [7.925, 8.941, 18.776], [6.165, 0.913, 22.134], [9.657, 6.166, 22.128], [4.404, 8.56, 24.145], [7.978, 2.299, 20.321], [6.234, 7.821, 18.435], [2.738, 2.061, 18.039], [7.888, 3.744, 18.806], [2.657, 2.165, 23.719], [9.717, 6.35, 20.101], [6.157, 7.413, 23.718], [11.32, 2.078, 16.364], [7.625, 1.859, 15.952], [11.41, 4.75, 22.612], [4.408, 6.117, 24.087], [2.662, 6.161, 22.129], [11.406, 8.561, 24.142], [4.407, 9.998, 22.617], [11.338, 8.981, 18.777], [7.907, 6.12, 24.086], [7.908, 8.562, 24.143], [9.658, 0.918, 22.134], [2.646, 1.065, 19.993], [2.659, 3.632, 22.325], [7.884, 5.007, 20.439], [4.409, 3.311, 24.142], [4.408, 4.75, 22.612], [9.657, 7.416, 23.713], [6.159, 2.166, 23.716], [4.41, 0.869, 24.086], [9.686, 1.192, 20.039], [2.654, 0.911, 22.136], [7.904, -0.265, 20.438], [8.095, 9.645, 16.613], [7.908, 10.004, 22.618], [11.423, 3.388, 18.04], [9.486, 2.346, 18.229], [6.11, 4.992, 18.543], [9.658, 2.166, 23.72], [4.574, 10.208, 20.397], [11.461, 2.249, 19.905], [7.912, 0.871, 24.094], [2.604, 4.567, 18.619], [6.29, 2.474, 18.458], [2.544, 6.116, 19.973], [4.687, 3.401, 16.526], [9.618, 7.591, 18.218], [3.064, 1.808, 14.629], [8.191, 4.516, 16.824], [8.069, 8.404, 14.682], [6.313, -0.178, 18.442], [2.074, 4.596, 13.207], [6.173, 8.432, 15.558], [4.519, 1.528, 12.915], [3.915, 7.863, 16.566], [2.993, 5.639, 16.12], [5.533, 5.823, 15.263], [6.203, 0.376, 16.034], [8.739, 6.71, 15.378], [10.015, 9.373, 14.683], [5.328, 3.107, 13.836], [6.958, 4.108, 15.122], [1.873, 7.204, 18.021], [11.178, 4.651, 16.479], [2.539, 0.856, 16.371], [3.383, 4.041, 14.869], [9.659, 0.709, 16.38], [9.668, -0.271, 18.569], [9.765, 5.918, 16.81]]}, "run_times": ["melt and quench of 2 cells with the learned potential PET-MAD, 64 runs (168 atoms): 3,961 to 6,236 s each on 4 vCPUs (AMD EPYC, Intel Xeon).", "r²SCAN relaxation, 126 runs (168 atoms): 419 to 7,261 s each on 16 vCPUs (AMD EPYC, Intel Xeon).", "HSE06 single point, 4 runs (168 atoms): 572 to 2,660 s each on 16 vCPUs (AMD EPYC, Intel Xeon).", "r²SCAN relaxation, with no result as it passed its time limit: 21,604 s on 16 vCPUs (AMD EPYC)."]}